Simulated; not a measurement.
{"material": "PbTiO₃/CaZrO₃ on CaZrO₃(001)", "family": "junctions of perovskite oxides", "design": {"substrate": "CaZrO3", "face": "001", "first": "PbTiO3", "second": "CaZrO3"}, "junction": "PbTiO₃/CaZrO₃ on CaZrO₃(001)", "structure": "perovskite", "substrate": "CaZrO₃", "face": "(001)", "method": {"program": "dft", "version": "0.2.0 for most permittivities and relaxations of superlattices", "settings": "PAW at 520 eV. Each layer is relaxed in r²SCAN as a strained bulk crystal. Its band edges are those of a dielectric-dependent hybrid, which is PBE0 with its share of exact exchange set once to the inverse of the layer's electronic permittivity in r²SCAN. r²SCAN adds the shifts from a finer k-mesh and from spin–orbit coupling. The potentials at the atoms of an r²SCAN superlattice line up the two layers, whose middles are held while the interfaces relax, and the barriers are the mean of its two interfaces'."}, "check_against_measurements": {"summary": "The barrier for holes was compared with five measured junctions (Schafranek et al., 2011; Treske et al., 2015; Baniecki et al., 2017; Kim et al., 2019; Hoffmann et al., 2026), which are too few for a verdict. Two of the five are photoemission values that their authors think 0.3 and 0.4 eV too small, and two more junctions were left out since laboratories disagree. Its mean error was 0.58 eV in a value, more than the measured values' mean size of 0.34 eV, and 0.43 eV in a change between two junctions, which beats predicting no change (0.73 eV) only through one of the five. Two barriers calculated as 1.1 eV were measured as 0.16 and 0.30 eV, and one calculated as −0.54 eV as 0.15 eV. HSE06, which hadn't been chosen beforehand, did better on the same five, with 0.37 eV in a value and 0.16 eV in a change. The barrier for electrons did worse than predicting no change, with a mean error of 1.2 eV on six junctions, whose values were derived from valence offsets and gaps, or from tunnelling fits that their authors call underestimates (Kim et al., 2017 and 2019; Cho et al., 2021). Alloys and the gaps are unchecked.", "properties": {"barrier for holes": {"bar": "missed, with too few cases, an error in a change of 0.43 eV, against a bar of 0.35 and 0.73 for predicting no change, and an error in a value of 0.58 eV, against a bar of 0.17", "least_change_taken_as_resolved": "0.75 eV"}}, "failed": {"barrier for electrons": "an error in a change of 0.83 eV, against a bar of 0.13 and 0.27 for predicting no change"}}, "warnings": "An alloy is one small ordered cell, the interfaces are undoped, and the atoms don't vibrate. Whether a layer could be grown, or would relax its strain, separate or take another structure, is untested. Each bulk layer keeps a centre of inversion, so a ferroelectric is calculated unpolarised. The superlattice's free planes can polarise. In five junctions with a titanate, barring their moves in the plane changed the r²SCAN line-up by up to 0.05 eV. Relaxed in the DFT code's r²SCAN, eleven alloys' lattice constants lay from 0.1% below to 0.8% above the interpolated ones, so an alloy's strains can be out by that much. Two B cations in equal amounts are in rock-salt order, whose gap may be far from a random alloy's. The layers share an AO plane at one interface and a BO₂ plane at the other, and the barriers are the mean of the two. Those planes leave no charge even where the cations' valences differ, so any electron gas is left out.", "definitions": "The barrier for electrons is the second layer's conduction edge less the first's, and that for holes is the first's valence edge less the second's. Of the four methods, the last is the result, and the only one that the check against measurements speaks of. The substrate only sets the lattice in the plane. Strain is positive under tension, against a lattice that in an alloy is interpolated linearly between calculated ones.", "barriers_from_the_first_layer_into_the_second_eV": {"r²SCAN": {"electrons": 1.979, "holes": 0.788}, "HSE06": {"electrons": 1.888, "holes": 1.122}, "dielectric-dependent hybrid": {"electrons": 2.248, "holes": 1.556}, "that hybrid with spin–orbit coupling": {"electrons": 2.281, "holes": 1.537}}, "calculated_alignment": "straddling (type I)", "layers": [{"material": "PbTiO₃", "is_an_ordered_model_of_an_alloy": false, "strains_along_the_cell_vectors_in_the_plane_percent": [1.92, 1.92], "principal_strains_in_the_plane_percent": [1.92, 1.92], "strain_along_the_growth_percent": -1.59, "mean_bonds_A": {"Ti–O": 1.987}, "mean_B_O_B_angles_degrees": {"in the plane": 173.0, "across the plane": 170.7}, "electronic_permittivity_r2scan": 7.63, "share_of_exact_exchange": 0.131, "orbitals_of_the_edges_r2scan": {"valence": {"O 2p": 0.741, "Pb 6s": 0.257}, "conduction": {"Ti 3d": 0.997}}, "gap_eV": {"r²SCAN": 1.731, "HSE06": 2.551, "dielectric-dependent hybrid": 2.365, "that hybrid with spin–orbit coupling": 2.338}, "structure_before_relaxing_A": {"symbols": ["O", "O", "O", "O", "O", "O", "O", "O", "O", "O", "O", "O", "Ti", "Ti", "Ti", "Ti", "Pb", "Pb", "Pb", "Pb"], "cell": [[5.671, 0.0, 0.0], [0.0, 5.671, 0.0], [0.0, 0.0, 7.779578]], "positions": [[1.275975, 1.559525, -0.194482], [4.111475, 1.275975, 0.194482], [1.559525, 4.395025, -0.194482], [4.395025, 4.111475, 0.194482], [0.283561, 0.0, 1.944894], [2.551939, 2.8355, 1.944894], [1.275975, 1.559525, 4.084271], [4.111475, 1.275975, 3.695307], [1.559525, 4.395025, 4.084271], [4.395025, 4.111475, 3.695307], [-0.283561, 0.0, 5.834683], [3.119061, 2.8355, 5.834683], [0.0, 0.0, 0.0], [2.8355, 2.8355, 0.0], [0.0, 0.0, 3.889789], [2.8355, 2.8355, 3.889789], [2.8355, 0.0, 1.944894], [0.0, 2.8355, 1.944894], [2.8355, 0.0, 5.834683], [0.0, 2.8355, 5.834683]]}, "structure_after_relaxing_A": {"symbols": ["O", "O", "O", "O", "O", "O", "O", "O", "O", "O", "O", "O", "Ti", "Ti", "Ti", "Ti", "Pb", "Pb", "Pb", "Pb"], "cell": [[5.671, 0.0, 0.0], [0.0, 5.671, 0.0], [0.0, 0.0, 7.74367]], "positions": [[1.417441, 1.417946, 7.621348], [4.252941, 1.417554, 0.122322], [1.418059, 4.253446, 7.621348], [4.253559, 4.253054, 0.122322], [0.157877, -0.000521, 1.935917], [2.677623, 2.834979, 1.935917], [1.417441, 1.417946, 3.994156], [4.252941, 1.417554, 3.749513], [1.418059, 4.253446, 3.994156], [4.253559, 4.253054, 3.749513], [5.513123, 0.000521, 5.807752], [2.993377, 2.836021, 5.807752], [-0.0, 0.0, 0.0], [2.8355, 2.8355, 0.0], [-0.0, 0.0, 3.871835], [2.8355, 2.8355, 3.871835], [2.861818, 0.001584, 1.935917], [-0.026318, 2.837084, 1.935917], [2.809182, -0.001584, 5.807752], [0.026318, 2.833916, 5.807752]]}}, {"material": "CaZrO₃", "is_an_ordered_model_of_an_alloy": false, "strains_along_the_cell_vectors_in_the_plane_percent": [0.0, 0.0], "principal_strains_in_the_plane_percent": [-0.0, -0.0], "strain_along_the_growth_percent": -0.02, "mean_bonds_A": {"Zr–O": 2.099}, "mean_B_O_B_angles_degrees": {"in the plane": 146.1, "across the plane": 144.3}, "electronic_permittivity_r2scan": 4.26, "share_of_exact_exchange": 0.235, "orbitals_of_the_edges_r2scan": {"valence": {"O 2p": 0.99, "Zr 4p": 0.01}, "conduction": {"O 2p": 0.031, "Zr 4d": 0.968}}, "gap_eV": {"r²SCAN": 4.497, "HSE06": 5.56, "dielectric-dependent hybrid": 6.168, "that hybrid with spin–orbit coupling": 6.155}, "structure_before_relaxing_A": {"symbols": ["O", "O", "O", "O", "O", "O", "O", "O", "O", "O", "O", "O", "Zr", "Zr", "Zr", "Zr", "Ca", "Ca", "Ca", "Ca"], "cell": [[5.671, 0.0, 0.0], [0.0, 5.671, 0.0], [0.0, 0.0, 8.02]], "positions": [[1.275975, 1.559525, -0.2005], [4.111475, 1.275975, 0.2005], [1.559525, 4.395025, -0.2005], [4.395025, 4.111475, 0.2005], [0.28355, 0.0, 2.005], [2.55195, 2.8355, 2.005], [1.275975, 1.559525, 4.2105], [4.111475, 1.275975, 3.8095], [1.559525, 4.395025, 4.2105], [4.395025, 4.111475, 3.8095], [-0.28355, 0.0, 6.015], [3.11905, 2.8355, 6.015], [0.0, 0.0, 0.0], [2.8355, 2.8355, 0.0], [0.0, 0.0, 4.01], [2.8355, 2.8355, 4.01], [2.8355, 0.0, 2.005], [0.0, 2.8355, 2.005], [2.8355, 0.0, 6.015], [0.0, 2.8355, 6.015]]}, "structure_after_relaxing_A": {"symbols": ["O", "O", "O", "O", "O", "O", "O", "O", "O", "O", "O", "O", "Zr", "Zr", "Zr", "Zr", "Ca", "Ca", "Ca", "Ca"], "cell": [[5.671, 0.0, 0.0], [0.0, 5.671, 0.0], [0.0, 0.0, 8.018091]], "positions": [[1.128148, 1.7058, 7.564826], [3.963648, 1.1297, 0.453265], [1.707352, 4.5413, 7.564826], [4.542852, 3.9652, 0.453265], [0.603674, 0.229431, 2.004523], [2.231826, 3.064931, 2.004523], [1.128148, 1.7058, 4.46231], [3.963648, 1.1297, 3.555781], [1.707352, 4.5413, 4.46231], [4.542852, 3.9652, 3.555781], [5.067326, -0.229431, 6.013568], [3.439174, 2.606069, 6.013568], [0.0, 0.0, -0.0], [2.8355, 2.8355, -0.0], [0.0, 0.0, 4.009045], [2.8355, 2.8355, 4.009045], [2.89674, -0.261351, 2.004523], [-0.06124, 2.574149, 2.004523], [2.77426, 0.261351, 6.013568], [0.06124, 3.096851, 6.013568]]}}], "superlattice": {"thicknesses_A": {"CaZrO₃": 22.0, "PbTiO₃": 25.2}, "atoms_held": [1, 3, 6, 8, 11, 14, 17, 20, 23, 26, 29, 31, 34, 36, 39, 42, 45, 48, 51, 53, 56, 59, 63, 66, 70, 73, 76, 79, 82, 85, 89, 92, 95, 98, 102, 105, 108, 111, 115, 118], "structure_before_relaxing_A": {"symbols": ["O", "O", "O", "O", "O", "O", "O", "O", "O", "O", "O", "O", "O", "O", "O", "O", "O", "O", "O", "O", "O", "O", "O", "O", "O", "O", "O", "O", "O", "O", "O", "O", "O", "Zr", "Zr", "Zr", "Zr", "Zr", "Zr", "Zr", "Zr", "Zr", "Zr", "Zr", "Ca", "Ca", "Ca", "Ca", "Ca", "Ca", "Ca", "Ca", "Ca", "Ca", "Ca", "O", "O", "O", "O", "O", "O", "O", "O", "O", "O", "O", "O", "O", "O", "O", "O", "O", "O", "O", "O", "O", "O", "O", "O", "O", "O", "O", "O", "O", "O", "O", "O", "O", "O", "O", "O", "O", "O", "O", "Ti", "Ti", "Ti", "Ti", "Ti", "Ti", "Ti", "Ti", "Ti", "Ti", "Ti", "Ti", "Ti", "Pb", "Pb", "Pb", "Pb", "Pb", "Pb", "Pb", "Pb", "Pb", "Pb", "Pb", "Pb", "Pb"], "cell": [[5.671, 0.0, 0.0], [0.0, 5.671, 0.0], [0.0, 0.0, 47.216678]], "positions": [[1.128148, 1.7058, 46.763413], [1.128148, 1.7058, 7.564826], [1.128148, 1.7058, 15.582917], [3.963648, 1.1297, 8.471356], [3.963648, 1.1297, 16.489447], [1.707352, 4.5413, 46.763413], [1.707352, 4.5413, 7.564826], [1.707352, 4.5413, 15.582917], [4.542852, 3.9652, 8.471356], [4.542852, 3.9652, 16.489447], [0.603674, 0.229431, 2.004523], [0.603674, 0.229431, 10.022614], [0.603674, 0.229431, 18.040705], [2.231826, 3.064931, 2.004523], [2.231826, 3.064931, 10.022614], [2.231826, 3.064931, 18.040705], [1.128148, 1.7058, 4.46231], [1.128148, 1.7058, 12.480401], [1.128148, 1.7058, 20.498492], [3.963648, 1.1297, 3.555781], [3.963648, 1.1297, 11.573872], [3.963648, 1.1297, 19.591963], [1.707352, 4.5413, 4.46231], [1.707352, 4.5413, 12.480401], [1.707352, 4.5413, 20.498492], [4.542852, 3.9652, 3.555781], [4.542852, 3.9652, 11.573872], [4.542852, 3.9652, 19.591963], [5.067326, 5.441569, 6.013568], [5.067326, 5.441569, 14.031659], [3.439174, 2.606069, 6.013568], [3.439174, 2.606069, 14.031659], [3.439174, 2.606069, 22.04975], [0.0, 0.0, 0.0], [0.0, 0.0, 8.018091], [0.0, 0.0, 16.036182], [2.8355, 2.8355, 8.018091], [2.8355, 2.8355, 16.036182], [0.0, 0.0, 4.009045], [0.0, 0.0, 12.027136], [0.0, 0.0, 20.045227], [2.8355, 2.8355, 4.009045], [2.8355, 2.8355, 12.027136], [2.8355, 2.8355, 20.045227], [2.89674, 5.409649, 2.004523], [2.89674, 5.409649, 10.022614], [2.89674, 5.409649, 18.040705], [5.60976, 2.574149, 2.004523], [5.60976, 2.574149, 10.022614], [5.60976, 2.574149, 18.040705], [2.77426, 0.261351, 6.013568], [2.77426, 0.261351, 14.031659], [0.06124, 3.096851, 6.013568], [0.06124, 3.096851, 14.031659], [0.06124, 3.096851, 22.04975], [1.417441, 1.417946, 23.863346], [1.417441, 1.417946, 31.607016], [1.417441, 1.417946, 39.350686], [4.252941, 1.417554, 24.10799], [4.252941, 1.417554, 31.85166], [4.252941, 1.417554, 39.59533], [4.252941, 1.417554, 0.122322], [1.418059, 4.253446, 23.863346], [1.418059, 4.253446, 31.607016], [1.418059, 4.253446, 39.350686], [4.253559, 4.253054, 24.10799], [4.253559, 4.253054, 31.85166], [4.253559, 4.253054, 39.59533], [4.253559, 4.253054, 0.122322], [0.157877, 5.670479, 25.921585], [0.157877, 5.670479, 33.665255], [0.157877, 5.670479, 41.408925], [2.677623, 2.834979, 25.921585], [2.677623, 2.834979, 33.665255], [2.677623, 2.834979, 41.408925], [1.417441, 1.417946, 27.979824], [1.417441, 1.417946, 35.723494], [1.417441, 1.417946, 43.467164], [4.252941, 1.417554, 27.735181], [4.252941, 1.417554, 35.478851], [4.252941, 1.417554, 43.222521], [1.418059, 4.253446, 27.979824], [1.418059, 4.253446, 35.723494], [1.418059, 4.253446, 43.467164], [4.253559, 4.253054, 27.735181], [4.253559, 4.253054, 35.478851], [4.253559, 4.253054, 43.222521], [5.513123, 0.000521, 22.04975], [5.513123, 0.000521, 29.79342], [5.513123, 0.000521, 37.53709], [5.513123, 0.000521, 45.28076], [2.993377, 2.836021, 29.79342], [2.993377, 2.836021, 37.53709], [2.993377, 2.836021, 45.28076], [0.0, 0.0, 23.985668], [0.0, 0.0, 31.729338], [0.0, 0.0, 39.473008], [2.8355, 2.8355, 23.985668], [2.8355, 2.8355, 31.729338], [2.8355, 2.8355, 39.473008], [2.8355, 2.8355, 0.0], [0.0, 0.0, 27.857503], [0.0, 0.0, 35.601173], [0.0, 0.0, 43.344843], [2.8355, 2.8355, 27.857503], [2.8355, 2.8355, 35.601173], [2.8355, 2.8355, 43.344843], [2.861818, 0.001584, 25.921585], [2.861818, 0.001584, 33.665255], [2.861818, 0.001584, 41.408925], [5.644682, 2.837084, 25.921585], [5.644682, 2.837084, 33.665255], [5.644682, 2.837084, 41.408925], [2.809182, 5.669416, 22.04975], [2.809182, 5.669416, 29.79342], [2.809182, 5.669416, 37.53709], [2.809182, 5.669416, 45.28076], [0.026318, 2.833916, 29.79342], [0.026318, 2.833916, 37.53709], [0.026318, 2.833916, 45.28076]]}, "structure_after_relaxing_A": {"symbols": ["O", "O", "O", "O", "O", "O", "O", "O", "O", "O", "O", "O", "O", "O", "O", "O", "O", "O", "O", "O", "O", "O", "O", "O", "O", "O", "O", "O", "O", "O", "O", "O", "O", "Zr", "Zr", "Zr", "Zr", "Zr", "Zr", "Zr", "Zr", "Zr", "Zr", "Zr", "Ca", "Ca", "Ca", "Ca", "Ca", "Ca", "Ca", "Ca", "Ca", "Ca", "Ca", "O", "O", "O", "O", "O", "O", "O", "O", "O", "O", "O", "O", "O", "O", "O", "O", "O", "O", "O", "O", "O", "O", "O", "O", "O", "O", "O", "O", "O", "O", "O", "O", "O", "O", "O", "O", "O", "O", "O", "Ti", "Ti", "Ti", "Ti", "Ti", "Ti", "Ti", "Ti", "Ti", "Ti", "Ti", "Ti", "Ti", "Pb", "Pb", "Pb", "Pb", "Pb", "Pb", "Pb", "Pb", "Pb", "Pb", "Pb", "Pb", "Pb"], "cell": [[5.671, 0.0, 0.0], [0.0, 5.671, 0.0], [0.0, 0.0, 47.216678]], "positions": [[1.230429, 1.727863, 47.108904], [1.128148, 1.7058, 7.564826], [1.132355, 1.694518, 15.54298], [3.963648, 1.1297, 8.471356], [3.950247, 1.128336, 16.478804], [1.683464, 4.475393, 47.12868], [1.707352, 4.5413, 7.564826], [1.692586, 4.535921, 15.583875], [4.542852, 3.9652, 8.471356], [4.527673, 3.974159, 16.498582], [0.543466, 0.228911, 2.062299], [0.603674, 0.229431, 10.022614], [0.588753, 0.283223, 18.017996], [2.310553, 2.998575, 2.006011], [2.231826, 3.064931, 10.022614], [2.213344, 3.023423, 18.01698], [1.135288, 1.674981, 4.491867], [1.128148, 1.7058, 12.480401], [0.986325, 1.855487, 20.460243], [3.915288, 1.071083, 3.586219], [3.963648, 1.1297, 11.573872], [3.975643, 1.199898, 19.588101], [1.69033, 4.505951, 4.455676], [1.707352, 4.5413, 12.480401], [1.788934, 4.662134, 20.181636], [4.56949, 3.913889, 3.58494], [4.542852, 3.9652, 11.573872], [4.488822, 4.039295, 19.613319], [5.04573, 5.425555, 6.030919], [5.067326, 5.441569, 14.031659], [3.45193, 2.592731, 6.020849], [3.439174, 2.606069, 14.031659], [3.219235, 2.976345, 22.080864], [-0.003171, -0.079626, 0.111616], [0.0, 0.0, 8.018091], [-0.011959, 0.013363, 16.025073], [2.8355, 2.8355, 8.018091], [2.826837, 2.831889, 16.022947], [-0.032279, -0.004313, 4.04979], [0.0, 0.0, 12.027136], [0.001392, 0.005968, 19.98509], [2.852243, 2.818637, 4.039717], [2.8355, 2.8355, 12.027136], [2.75175, 2.801387, 20.004249], [2.846057, 5.3995, 1.958843], [2.89674, 5.409649, 10.022614], [2.878036, 5.393091, 18.053042], [5.611939, 2.592076, 1.955169], [5.60976, 2.574149, 10.022614], [5.568181, 2.603921, 18.078752], [2.756085, 0.254749, 6.004311], [2.77426, 0.261351, 14.031659], [0.069421, 3.09255, 6.013689], [0.06124, 3.096851, 14.031659], [-0.099493, 2.930088, 22.280817], [1.443915, 1.510124, 23.761389], [1.417441, 1.417946, 31.607016], [1.416403, 1.510802, 39.358813], [4.364275, 1.459385, 24.010138], [4.252941, 1.417554, 31.85166], [4.254711, 1.486138, 39.567941], [4.017399, 1.330116, 0.439258], [1.531599, 4.272741, 23.869874], [1.418059, 4.253446, 31.607016], [1.420768, 4.347964, 39.358502], [4.371171, 4.259313, 24.172133], [4.253559, 4.253054, 31.85166], [4.258558, 4.323416, 39.567526], [4.373977, 4.077076, 0.45782], [0.244513, 5.722846, 25.926946], [0.157877, 5.670479, 33.665255], [0.148403, 5.809171, 41.40579], [2.873733, 2.799269, 25.916681], [2.677623, 2.834979, 33.665255], [2.696829, 2.976875, 41.412158], [1.511655, 1.411668, 27.971656], [1.417441, 1.417946, 35.723494], [1.415554, 1.54472, 43.451571], [4.341294, 1.426159, 27.804715], [4.252941, 1.417554, 35.478851], [4.274422, 1.521833, 43.227588], [1.533683, 4.264633, 27.908574], [1.418059, 4.253446, 35.723494], [1.429799, 4.375302, 43.464286], [4.355643, 4.251003, 27.762223], [4.253559, 4.253054, 35.478851], [4.25308, 4.350924, 43.23723], [5.53384, -0.231188, 22.083094], [5.648253, -0.023698, 29.791921], [5.513123, 0.000521, 37.53709], [5.499619, 0.165805, 45.250101], [3.041742, 2.852267, 29.797406], [2.993377, 2.836021, 37.53709], [3.033701, 2.958208, 45.310935], [-0.149805, 0.010269, 23.971751], [0.0, 0.0, 31.729338], [-0.015576, -0.135448, 39.462869], [2.725311, 2.814161, 23.943402], [2.8355, 2.8355, 31.729338], [2.855603, 2.696744, 39.480446], [2.766375, 2.749084, 0.169031], [-0.149413, 0.008808, 27.844801], [0.0, 0.0, 35.601173], [-0.022662, -0.137231, 43.33153], [2.696215, 2.811345, 27.859439], [2.8355, 2.8355, 35.601173], [2.866251, 2.688025, 43.391415], [2.605724, -0.075047, 25.964648], [2.861818, 0.001584, 33.665255], [2.806699, -0.275609, 41.399583], [5.404909, 2.828982, 25.938123], [5.644682, 2.837084, 33.665255], [5.711801, 2.574779, 41.394069], [2.727599, 5.592952, 22.111863], [2.62631, 5.659805, 29.8215], [2.809182, 5.669416, 37.53709], [2.797925, 5.418101, 45.245662], [-0.155467, 2.850358, 29.806506], [0.026318, 2.833916, 37.53709], [0.01637, 2.634054, 45.217211]]}}, "run_times": ["r²SCAN relaxation of a strained layer in the DFT code, 4 runs (20 atoms): 23 to 152 s each on 16 vCPUs (AMD EPYC, Intel Xeon).", "r²SCAN bands and permittivity of a strained layer in the DFT code, 2 runs (20 atoms): 131 to 305 s each on 16 vCPUs (Intel Xeon).", "r²SCAN, HSE06, dielectric-dependent hybrid and spin–orbit levels of a strained layer in the DFT code, 2 runs (20 atoms): 105 to 154 s each on 16 vCPUs (AMD EPYC).", "r²SCAN relaxation of the superlattice (120 atoms): 635 s on 16 vCPUs (Intel Xeon)."]}